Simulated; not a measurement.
{"formula": "Ca2Mg5Zn4", "space_group": "Immm", "property": "Bader charges", "method": {"name": "r²SCAN, with Bader's analysis of the density", "program": "our DFT code", "known_error": "In our tests on over 100 crystals, our DFT code's and VASP's mean charges of an element differed by 0.01 e in the median, and by about 0.3 e at most, in perchlorates, where our DFT code's match a calculation with all the electrons."}, "notes": ["Sites are numbered by element in the order of the structure's list, and are given only where an element's atoms differ by 0.05 e or more.", "A Bader charge is not an oxidation state: in a salt it's usually smaller, and in an alloy it also counts how the atoms share the space.", "Our own script averages the atoms' charges, and gives any maximum of the density on a bond between two like atoms of a non-metal or metalloid to those atoms.", "Electrons between the atoms, as in an electride, count as an atom's unless the density has a maximum there."], "values": {"mean_charges_e": {"Ca": 1.31, "Mg": 1.04, "Zn": -1.89}, "charges_of_unlike_sites_e": {"Mg1": 1.08, "Mg2": 1.03}, "mean_basin_volumes_Å3": {"Ca": 15.7, "Mg": 12.8, "Zn": 35.6}, "electrons_outside_the_atoms_per_formula_unit": 0.27}, "structure": {"cell": {"a": 5.853, "b": 8.694, "c": 9.452}, "sites": [["Ca", "4i", 0, 0, 0.2091], ["Mg", "2b", 0, 0.5, 0.5], ["Mg", "8n", 0.2495, 0.3087, 0], ["Zn", "8l", 0, 0.3461, 0.2541]], "relaxed_in": "r²SCAN", "starting_structure": "a calculated one from the Alexandria database"}, "ground_state": {"method": "r²SCAN", "program": "our DFT code", "energy_above_hull_meV_per_atom": 58, "magnetic_order": "none"}, "notes_on_the_results": {"notes": ["The density has maxima away from the nuclei, whose 0.27 electrons per formula unit belong to no atom."]}, "run_times": {"this_property": ["Our DFT code, r²SCAN single point with Bader charges (11 atoms, 360 k-points): 54 s on 4 vCPUs (Intel Xeon)."]}}